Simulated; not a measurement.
{"step": "Me-amd* → CH3NC(CH3)NCH2* + H*", "abbreviations": {"Me-amd": "N,N'-dimethylacetamidinate, C4H9N2"}, "face": "ScSi(010)", "about": "Part of a network of reactions for the thermal atomic layer deposition of ScSi on itself. The slab was cut from the crystal at rev-vdW-DF2's lattice (a = 3.975, b = 9.870, c = 3.658 Å), and is 7.6 Å thick, with its lowest 50% of atoms held and Sc and Si outermost. In rev-vdW-DF2 it had the lowest surface energy of 26 endings of 9 low-index faces that aren't polar, each in its smallest cell, at chemical potentials midway between those of the film's equilibria with its two neighbouring solids. In rev-vdW-DF2's tests of this slab with Cl, CO and an adatom, a finer k-mesh than the energies' moved an energy of adsorption by up to 0.01 eV (0.6%), a wider cell (where the site was the same) by 0.007 eV (0.3%), and more held layers by 0.02 eV (1.1%), where the percentages are of those energies' mean size. Its low work function can bring the program's warning of density in the vacuum, but 7.5 Å more vacuum moved the energies of HN(CH₃)₂, CH₃ and Br by at most 0.001 eV (0.1% of their binding).", "method": "Plane-wave PAW DFT in our DFT code. rev-vdW-DF2 made the structures and vibrations, from starts that learned potentials proposed, and r²SCAN+rVV10, optB88-vdW and RPBE are single points on those structures. optB88-vdW is close kin to rev-vdW-DF2, so their agreement shows little, and RPBE has no dispersion, so it binds large fragments too weakly. A star marks what is adsorbed. Each fragment is alone in its cell on a clean face, where a film that grows is crowded and rough. Energies are electronic, with no zero-point energy unless they say so. The slab is Sc32Si32, with its lowest 32 atoms held, in a cell of 1.16 nm² by 25 Å, with a dipole correction. Its k-mesh is 2×2 shifted for structures and 3×3 for energies, which are extrapolated from a Gaussian smearing of 0.2 eV. Each energy had a search for lower electronic states. rev-vdW-DF2's also tested for a magnet, and the other methods have spin only where it found one. Wavenumbers are with the slab held still, so by the reduced mass the stretch of a bond to one of its atoms is too low, by up to about half where that atom is much the lighter. Reactants and products are each at their lowest found, and apart, from runs that aren't among those timed here. Atoms count as bonded within 1.22 times the sum of their covalent radii plus 0.1 Å, and hollows of different stacking aren't told apart.", "search": "The learned potential PET-MAD began 18 scans and 40 guesses with the bonds half made, and refined the lowest, which it also tried at 24 other places. Another learned potential climbed from 32 copies of the lowest tops. DFT tried 3 of the lowest paths, and a lower one may exist. Moves between sites and conformers are taken to be faster than the step. One calculator jumped between all these structures, which is the likely cause of any warning on its trajectory's energy.", "known_errors": ["Against 15 barriers of small molecules on Ru, Rh, Ir and NiAl, derived from measurements (three are those of functionals that match molecular beams, one of them RPBE), the mean absolute error was 0.41 eV (46% of the mean size) in rev-vdW-DF2, 0.50 (55%) in r²SCAN+rVV10, 0.35 (39%) in optB88-vdW and 0.16 (18%) in RPBE. On average rev-vdW-DF2 put the 7 from the gas 0.56 eV (77%) too low, the 5 splittings on the surface 0.29 eV (31%) too low and the 3 recombinations 0.28 eV (22%) too high. In rev-vdW-DF2, 29 differences between them of over 0.2 eV (0.87 on average) were 58% off, and 86% had the right sign. So rev-vdW-DF2 missed our pass mark (0.2 eV and 25%, with differences under 50% off and 85% right in sign). RPBE met it. Trends between faces are barely tested. No measured case had a halogen, a precursor or a large ligand, or was on Mo or a silicide.", "A random 162 steps were searched again on PET-MAD alone, about three times as hard and from another seed. In rev-vdW-DF2 its top was over 0.1 eV lower (about 14% of a typical barrier) in 24, and that much higher in 11. Only 10 of the lower ones were converged saddles that lead to the products, and those were at most 0.5 eV lower.", "As a test of the program alone, VASP made r²SCAN+rVV10 single points on the same structures for 1099 steps of smaller fragments without spin. Its barriers differed from our DFT code's by a mean 0.004 eV (0.6% of their mean size), and by at most 0.03."], "outcome": "The top is a saddle that was converged on DFT's forces, with a negative curvature along its mode. DFT relaxations from its two sides gave the structures before and after it. Those could stop at 0.05 eV/Å, so either may be a shelf and no true minimum.", "top_above_the_reactants_eV": {"rev-vdW-DF2": 1.42, "r²SCAN+rVV10": 1.54, "optB88-vdW": 1.45, "RPBE": 1.53, "range": "0.12 eV, 8% of their mean size (0.12 eV without RPBE)"}, "reaction_energy_eV": {"rev-vdW-DF2": 0.45, "r²SCAN+rVV10": 0.49, "optB88-vdW": 0.4, "RPBE": 0.57, "range": "0.17 eV, 36% of their mean size (0.09 eV without RPBE)", "signs": "agree"}, "rates": {"about": "By transition-state theory, at kT/h over the highest in free energy of the top and the two sides, with no tunnelling, diffusion or count of equivalent paths. Where two fragments meet, a constant is per site, and is to be multiplied by both coverages. The adsorbate's atoms vibrate harmonically on a rigid slab, with imaginary modes and those under 50 cm⁻¹ raised to that, which understates the entropy of what is loosely bound.", "°C": [200, 300, 400], "forward": {"rev-vdW-DF2_zero_point_change_to_the_top_eV": -0.22, "rev-vdW-DF2_prefactor_over_the_top_at_300_°C_per_s": "3.1e+12", "log10_rate_constant_per_s": {"rev-vdW-DF2": [-0.4, 1.9, 3.6], "r²SCAN+rVV10": [-1.6, 0.9, 2.7], "optB88-vdW": [-0.7, 1.7, 3.4], "RPBE": [-1.6, 0.9, 2.7], "range": [1.2, 1.0, 0.9], "range_without_RPBE": [1.2, 1.0, 0.9]}}, "backward": {"rev-vdW-DF2_zero_point_change_to_the_top_eV": -0.03, "rev-vdW-DF2_prefactor_over_the_top_at_300_°C_per_s": "2.1e+13", "log10_rate_constant_per_s": {"rev-vdW-DF2": [3.2, 5.0, 6.3], "r²SCAN+rVV10": [2.4, 4.3, 5.7], "optB88-vdW": [2.4, 4.4, 5.7], "RPBE": [3.3, 5.1, 6.4], "range": [0.9, 0.8, 0.7], "range_without_RPBE": [0.8, 0.7, 0.6]}}}, "in_rev-vdW-DF2": {"apart": {"Me-amd*": "N to 1 Sc (×2)", "CH3NC(CH3)NCH2*": "C to 2 Sc; N to 1 Sc (×2)", "H*": "H to 2 Sc"}, "along_the_path": {"before": {"eV_against_the_top_on_the_structures_mesh": -1.41, "parting_C1–H2_Å": 1.11, "bonded": "N to 1 Sc (×2)"}, "top": {"eV_against_the_top_on_the_structures_mesh": 0.0, "parting_C1–H2_Å": 1.84, "bonded": "C to 1 Sc; H to 1 Sc and 1 Si; N to 1 Sc (×2)"}, "after": {"eV_against_the_top_on_the_structures_mesh": -0.34, "parting_C1–H2_Å": 2.76, "bonded": "C to 1 Sc; H to 2 Sc and 1 Si; N to 1 Sc (×2)"}}, "at_the_top": {"bonds_to_the_slab_Å": {"C1–Sc(s)": [2.33], "H2–Si(s)": [1.89], "H2–Sc(s)": [1.99], "N5–Sc(s)": [2.17], "N11–Sc(s)": [2.16]}, "own_bonds_Å": {"C1–N5": 1.41, "N5–C6": 1.33, "C6–C7": 1.51, "C6–N11": 1.34, "N11–C12": 1.46}, "bader_charge_e": -1.33, "bader_charges_e": {"C1": 0.14, "N5": -1.26, "C6": 1.03, "C7": 0.01, "N11": -1.2, "C12": 0.34}, "work_function_eV": {"clean": 2.93, "with_it": 2.85}, "d_band_centre_of_the_bonded_atoms_when_clean_eV": 1.38, "largest_move_of_a_slab_atom_Å": 0.26, "wavenumbers_cm-1": "794i 44 73 95 111 138 174 184 201 245 293 344 371 455 529 536 616 671 803 885 960 999 1051 1072 1089 1120 1156 1206 1338 1366 1403 1408 1413 1426 1442 1444 1489 2871 2896 2922 2929 2939 2990 3002 3048", "structure_Å": "C1 0.00 0.00 2.43; H2 0.50 -1.00 0.97; H3 -1.06 -0.19 2.69; H4 0.69 -0.61 3.02; N5 0.33 1.34 2.17; C6 1.19 2.06 2.89; C7 1.50 1.68 4.31; H8 1.49 2.56 4.97; H9 0.77 0.95 4.69; H10 2.50 1.23 4.39; N11 1.80 3.12 2.32; C12 2.58 4.02 3.16; H13 3.44 3.52 3.64; H14 2.98 4.83 2.53; H15 1.97 4.50 3.94; Sc(s) -0.31 0.66 0.22; Si(s) -0.24 -2.06 -0.40; Sc(s) 1.98 3.32 0.18"}}, "run_times": ["a search for a fragment's poses with the learned potential PET-MAD (79 atoms): 779 s on 16 vCPUs (Intel Xeon).", "a search for a step's saddles with the learned potential PET-MAD (79 atoms): 914 s on 16 vCPUs (AMD EPYC).", "rev-vdW-DF2 search for a saddle and its ends in our DFT code, with the learned potential PET-MAD choosing the steps (79 atoms): 829 s on 16 vCPUs (AMD EPYC).", "rev-vdW-DF2 relaxation of a slab in our DFT code (64 atoms): 66 s on 16 vCPUs (Intel Xeon).", "rev-vdW-DF2 single point on a slab in our DFT code, with a search for lower electronic states, 3 runs (64 to 79 atoms): 26 to 242 s each on 16 vCPUs (AMD EPYC, Intel Xeon).", "r²SCAN+rVV10 single point on a slab in our DFT code, with a search for lower electronic states, 2 runs (64 to 79 atoms): 99 to 125 s each on 16 vCPUs (AMD EPYC).", "optB88-vdW single point on a slab in our DFT code, with a search for lower electronic states, 2 runs (64 to 79 atoms): 34 to 131 s each on 16 vCPUs (AMD EPYC, Intel Xeon).", "RPBE single point on a slab in our DFT code, with a search for lower electronic states, 2 runs (64 to 79 atoms): 34 to 48 s each on 16 vCPUs (AMD EPYC, Intel Xeon).", "searches for saddles and their ends with a learned potential, and not DFT (79 atoms): 23 s on one shared H100.", "rev-vdW-DF2 force constants of an adsorbate by finite differences in our DFT code, 3 runs (79 atoms): 599 to 969 s each on 16 vCPUs (Intel Xeon)."]}